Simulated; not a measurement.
{"formula": "Ca3Pt2Ga2", "space_group": "Pbcm", "property": "relaxed structure and formation energy", "method": {"name": "r²SCAN", "program": "our DFT code", "known_error": "On alloys and other crystals with few anions or none in our tests, it missed measured formation enthalpies by 0.05 eV per atom and volumes by 1.5% on average. Its competing phases and elements may have used one too. Put on one zero, their energies agreed within 0.13 meV per atom in nine of ten, but about one magnetic run in fifty ended in another state."}, "notes": ["A learned potential took the relaxation's first steps, and DFT finished it. No distortion of lower symmetry was looked for, except any that an order of spins or orbitals brings, so the crystal may be unstable against one.", "The values with spin–orbit coupling rest on a further run, with no atom moved. All the others leave it out. In our tests on six compounds, our DFT code and VASP differed by 0.01 eV per atom on average in the coupling's effect on the formation energy.", "The hull is built from a list of measured and predicted phases of these elements, in the same method. Most of those were relaxed by a learned potential and then loosely by DFT, which in a few left the potential's cell as it was.", "In our tests the cohesive energies of 22 transition metals missed by 0.4 eV per atom on average, and a compound carries its elements' errors in proportion.", "The states at the Fermi level are averaged over about 0.1 eV.", "A label such as Ca1 counts that element's sites, in the structure's order.", "The formation energy is relative to fcc Ca, fcc Pt and α-Ga.", "Our list of phases has no other structure of this formula, so none was compared."], "structure": {"cell": {"a": 5.76, "b": 7.873, "c": 13.784}, "sites": [["Ca", "4d", 0.1304, 0.2422, 0.25], ["Ca", "8e", 0.3571, 0.6067, 0.5984], ["Pt", "8e", 0.1386, 0.5306, 0.0934], ["Ga", "4c", 0.1192, 0.25, 0], ["Ga", "4d", 0.3552, 0.5904, 0.25]], "relaxed_in": "r²SCAN", "before_relaxation": {"source": "a calculated one from the Materials Project", "space_group": "Pbcm", "cell": {"a": 5.783, "b": 7.851, "c": 13.808}, "sites": [["Ca", "4d", 0.1294, 0.2432, 0.25], ["Ca", "8e", 0.357, 0.6064, 0.5983], ["Pt", "8e", 0.1384, 0.531, 0.0936], ["Ga", "4c", 0.1201, 0.25, 0], ["Ga", "4d", 0.3563, 0.5908, 0.25]]}}, "values": {"formation_energy_eV_per_atom": -0.936, "energy_above_hull_meV_per_atom": 0, "cohesive_energy_eV_per_atom": 4.26, "band_gap_eV": 0.0, "states_at_fermi_level_per_eV_per_atom": 0.37, "unenhanced_sommerfeld_coefficient_mJ_per_K2_per_mol_of_atoms": 0.86, "density_g_per_cm3": 6.9, "volume_Å3_per_atom": 22.33, "magnetic_order": "none", "formation_energy_with_spin_orbit_eV_per_atom": -0.917, "band_gap_with_spin_orbit_eV": 0.0, "states_at_fermi_level_with_spin_orbit_per_eV_per_atom": 0.39, "dimensions_of_bonding": 3, "is_polar": false, "nearest_neighbours_Å": {"Pt–Ga": 2.54, "Ca–Pt": 2.99, "Ca–Ga": 3.03}, "neighbours": {"Ca1": "5 Ga at 3.03 to 3.45 Å, 4 Pt (2 at 3.13 and 2 at 3.14 Å) and 6 Ca (2 at 3.69, 2 at 3.70 and 2 at 3.81 Å)", "Ca2": "4 Pt at 2.99 to 3.12 Å, 5 Ga at 3.09 to 3.49 Å and 5 Ca at 3.53 to 3.81 Å", "Pt": "3 Ga (1 at 2.54, 1 at 2.56 and 1 at 2.62 Å), 6 Ca at 2.99 to 3.14 Å and 1 Pt at 3.07 Å", "Ga1": "4 Pt (2 at 2.56 and 2 at 2.62 Å) and 8 Ca at 3.26 to 3.49 Å [distorted icosahedron]", "Ga2": "2 Pt at 2.54 Å (117° apart) and 7 Ca at 3.03 to 3.19 Å"}, "lowest_mixture_of_other_formulas": [{"formula": "Ca2Pt2Ga", "space_group": "C2/c", "share_of_atoms": 0.714, "formation_energy_eV_per_atom": -1.052, "structure_is_from": "the Materials Project"}, {"formula": "CaGa", "space_group": "Cmcm", "share_of_atoms": 0.286, "formation_energy_eV_per_atom": -0.534, "structure_is_from": "the Materials Project"}], "energy_above_that_mixture_meV_per_atom": -32}, "notes_on_the_results": {"notes": ["The relaxed crystal is itself among the listed phases, one from the Materials Project, and the Materials Project or the COD lists a sample in its space group.", "No moments survive from a start with parallel spins."]}, "run_times": {"relaxation_and_ground_state": ["The learned potential PET-MAD, first guess at the structure, which DFT may not use (28 atoms): 12 s on 4 vCPUs (Intel Xeon).", "Our DFT code, r²SCAN single point (28 atoms, 18 k-points, spin-polarised): 75 s on 4 vCPUs (AMD EPYC).", "Our DFT code, r²SCAN single point, 3 runs (28 atoms): from 13 s (60 k-points, light settings) to 36 s (60 k-points, spin-polarised, light settings) on 16 vCPUs (AMD EPYC), summing to 79 s.", "Our DFT code, r²SCAN relaxation (28 atoms, 60 k-points, 5 steps): 29 s on 16 vCPUs (AMD EPYC).", "Our DFT code, r²SCAN single point with band energies (28 atoms, 105 k-points, bands at 88 k-points): 50 s on 16 vCPUs (AMD EPYC).", "Our DFT code, r²SCAN single point with density of states (28 atoms, 40 k-points, 320-point k-mesh for the density of states): 43 s on 16 vCPUs (AMD EPYC).", "Our DFT code, r²SCAN+SOC single point with density of states (28 atoms, 40 k-points, 320-point k-mesh for the density of states): 3.0 min on 16 vCPUs (AMD EPYC).", "Together these used 1.8 vCPU-hours."]}}